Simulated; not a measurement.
{"material": "amorphous SiO₂/largely crystalline HfO₂ with an oxide layer of Th", "family": "dipole layers between amorphous silica and largely crystalline hafnia", "design": {"dopant": "Th", "codopant": null, "share": 50}, "added_cations_1e14_per_cm2": {"Th": 7.26}, "method": "Learned potentials made this structure. NEP89 quenched the two films, and PET-MAD relaxed them, and then, with every mass set to 25 u, melted the middle of the stack at 5000 K, held it at 3200 K for 4.5 ps, cooled it to 1400 K in 9 ps and then to 100 K, and relaxed it. r²SCAN at 500 eV (PAW, Γ point, dipole correction) then relaxed it for up to 12 steps, towards 0.12 eV/Å. Atoms tagged 0 stayed where the potentials put them, and those tagged 2 moved as one body. The undoped stacks' and crystalline oxides' values were calculated beforehand in the DFT code, with the same PAW files. A threshold shift is the vacuum step of a blank, which is the same stack with a layer of HfO₂, less this stack's.", "check_against_measurements": "This method missed its check: for six elements, differences between mean shifts were 0.32 V off, where 0.25 was allowed and predicting no change gives 0.44. That supports a large change's direction, and not its size. The other quantities are unchecked. No measured shift was compared for Th.", "limits": "There is no silicon channel, gate metal or fixed charge, and the layer was put at the interface by hand. The potentials have no explicit long-range electrostatics. PET-MAD's energies favour large dipoles more than r²SCAN's do, so it probably exaggerates differences between layers. The slab's free faces can set its gap. The melt's height is fixed by an assumed volume for each oxide, which the added thickness mostly repeats.", "note": "This is one small glass. Its step scatters from glass to glass by 0.6 to 1.2 V, depending on the layer, so only the mean of many is a prediction. A state's shares are as the DFT code divides it among the atoms, and another division would give other shares.", "zero_of_the_shifts": "The blank only adds HfO₂ to HfO₂, which should shift nothing, yet its vacuum step lies 0.26 ± 0.05 V from that of the stack with no layer, for an unknown cause. So the zero of these shifts is unsure by about that much, and those from the blank were mostly more negative than the measured ones.", "threshold_shift_of_all_cells_V": {"mean": -0.469, "standard_error": 0.066, "cells": 127, "mean_from_the_stack_with_no_layer": -0.197}, "r2SCAN": {"vacuum_step_hafnia_less_silica_eV": -1.782, "slab_gap_eV": 4.515, "highest_filled_state_shares": {"Si": 0.02, "O": 0.94, "Hf": 0.01, "Th": 0.03}, "lowest_empty_state_shares": {"Si": 0.0, "O": 0.4, "Hf": 0.59, "Th": 0.01}, "threshold_shift_V": -0.059, "largest_force_left_eV_per_angstrom": 0.096, "dopants": {"Th": {"effective_coordination_number": 5.61, "oxygen_bond_angstrom": 2.327, "share_of_its_oxygens_on_Si": 0.45, "share_of_its_oxygens_on_Hf": 0.48}}, "Si_O_Si_bridges": 40, "oxygens_on_one_Si": 16, "O_O_bonds": 0}, "structure_from_the_learned_potentials": {"cell_angstrom": [10.5, 10.5, 30.0], "elements": "Si O O O O Si Si O O O Si O Si O O Si Si O Si Si O O O O O O O Si O O Si O O O O O O O Si O Si Si O O Si O Si O O O O Si O O O O Si O O O Si O O Si O O Si O O Si Si Si O O O O Hf O O Hf Hf O O O O O Hf O O O O O Hf O O O Hf O O O O O O Hf O O Hf Hf Hf O O O O O Hf O O Hf Hf Hf O O Hf O O Hf O O O O Hf Hf O O Hf O Hf O Hf Hf O Hf Hf O O Th O Th O O Th O O O Th O Th Th O O O Th Th O O O O O", "tags": "111110100100100011010101010011010011110010011010100100100001111001011011112111211211121112121122212211112122121221111112222221212122112222122222111111111111111111111111", "positions_angstrom": [[4.943, 3.088, 14.033], [10.08, 9.432, 14.702], [2.225, 8.231, 10.947], [8.171, 0.748, 13.19], [4.498, 4.637, 13.998], [1.683, 9.349, 6.023], [9.102, 6.976, 9.695], [3.358, 4.165, 8.619], [4.925, 0.256, 5.781], [8.206, 8.116, 10.394], [9.61, 0.079, 6.208], [5.833, 0.377, 8.248], [0.901, 3.201, 13.318], [0.012, 7.313, 8.9], [5.95, 8.423, 5.452], [5.747, 9.278, 8.518], [8.804, 2.561, 9.981], [2.071, 0.145, 14.524], [7.364, 8.308, 6.296], [3.251, 1.788, 11.684], [2.105, 6.207, 7.867], [1.787, 3.768, 14.585], [8.967, 1.576, 6.03], [4.23, 2.295, 15.318], [4.511, 8.769, 7.572], [5.671, 8.791, 10.061], [7.072, 8.589, 7.879], [4.584, 9.181, 5.978], [9.531, 1.307, 10.769], [0.733, 9.757, 12.418], [1.116, 0.447, 8.328], [3.122, 0.114, 11.783], [8.209, 4.13, 6.72], [3.106, 8.949, 5.3], [9.711, 5.615, 16.767], [2.413, 5.997, 12.508], [7.606, 2.619, 11.13], [7.267, 0.025, 10.85], [8.014, 2.541, 6.952], [8.266, 6.064, 8.62], [1.017, 9.474, 14.014], [0.682, 6.831, 7.495], [0.907, 7.991, 6.417], [1.86, 2.378, 12.281], [6.977, 8.956, 11.067], [1.533, 2.036, 8.313], [8.129, 1.119, 11.653], [8.243, 2.182, 8.524], [9.77, 3.823, 9.902], [2.145, 10.183, 7.335], [6.48, 2.259, 6.544], [1.793, 9.748, 11.199], [10.131, 0.107, 7.765], [10.202, 5.732, 6.839], [4.466, 2.228, 12.681], [7.892, 6.78, 6.126], [8.597, 5.654, 7.07], [3.987, 2.076, 7.353], [8.492, 9.428, 5.888], [9.621, 6.146, 10.981], [0.054, 4.84, 10.892], [1.446, 5.067, 10.145], [6.539, 3.129, 14.317], [5.31, 1.259, 6.985], [0.48, 10.253, 5.329], [3.453, 2.082, 10.099], [3.064, 2.584, 8.552], [1.295, 10.404, 9.834], [3.694, 6.315, 10.132], [2.675, 5.5, 9.186], [3.162, 7.021, 11.51], [9.058, 7.097, 17.06], [7.231, 7.952, 20.754], [3.721, 5.474, 20.913], [1.955, 9.328, 22.886], [7.96, 1.517, 15.852], [7.188, 9.319, 19.242], [3.969, 5.186, 17.009], [8.953, 9.328, 22.884], [3.745, 9.476, 19.319], [1.944, 6.808, 20.524], [3.705, 9.002, 24.699], [3.576, 2.749, 20.488], [7.131, 2.699, 20.811], [0.201, 0.278, 21.124], [1.951, 1.355, 22.684], [9.115, 0.978, 17.392], [9.128, 10.283, 19.172], [2.027, 5.473, 19.007], [5.454, 4.076, 22.885], [5.421, 2.831, 18.746], [8.955, 4.08, 22.888], [5.452, 6.838, 20.616], [5.768, 10.259, 15.024], [3.704, 1.309, 24.639], [0.203, 6.561, 24.649], [3.706, 10.44, 23.168], [7.121, 5.415, 21.035], [7.204, 6.56, 24.644], [1.955, 4.079, 22.883], [0.258, 5.557, 21.059], [7.257, 0.146, 20.954], [5.551, 0.178, 19.099], [5.384, 1.642, 20.568], [0.207, 3.75, 24.698], [5.426, 8.126, 18.75], [5.454, 7.855, 24.275], [0.203, 10.442, 23.169], [7.136, 4.036, 19.266], [7.203, 3.75, 24.7], [2.338, 3.014, 18.057], [0.203, 9.003, 24.698], [8.952, 1.356, 22.688], [3.788, 0.216, 21.021], [3.72, 4.298, 18.976], [3.771, 8.038, 20.796], [10.253, 8.157, 17.258], [8.968, 1.375, 20.602], [8.928, 6.626, 20.562], [8.953, 7.856, 24.275], [8.955, 6.607, 22.69], [3.706, 6.559, 24.647], [5.454, 2.604, 24.274], [5.452, 1.355, 22.688], [0.204, 1.309, 24.641], [1.886, 1.536, 20.62], [7.202, 9.001, 24.699], [7.469, 10.06, 17.268], [5.452, 6.603, 22.691], [2.03, 0.166, 19.2], [8.954, 2.604, 24.274], [1.953, 7.857, 24.278], [4.545, 7.461, 15.318], [5.552, 5.446, 19.079], [0.204, 5.194, 23.175], [5.455, 9.326, 22.882], [3.705, 5.193, 23.173], [7.205, 1.308, 24.645], [0.522, 9.244, 18.729], [7.205, 5.192, 23.173], [1.953, 6.607, 22.694], [1.954, 2.604, 24.27], [7.205, 10.442, 23.171], [3.704, 3.75, 24.698], [7.141, 4.414, 17.079], [8.53, 3.577, 15.222], [8.892, 5.01, 19.336], [0.239, 4.203, 18.456], [10.16, 2.502, 14.066], [7.903, 7.386, 15.906], [7.896, 9.558, 14.587], [2.233, 8.158, 18.845], [8.167, 7.345, 18.484], [0.172, 4.345, 12.419], [2.865, 5.872, 14.645], [6.795, 8.736, 12.673], [5.653, 1.212, 16.835], [4.161, 9.252, 13.922], [3.708, 0.238, 17.141], [8.446, 2.312, 18.738], [4.296, 7.698, 12.437], [5.813, 6.399, 16.923], [2.021, 1.669, 16.242], [2.007, 8.178, 14.24], [0.444, 0.236, 17.189], [10.203, 2.731, 16.757], [0.232, 2.621, 20.176], [0.036, 7.912, 20.222]]}, "structure_after_r2SCAN": {"cell_angstrom": [10.5, 10.5, 30.0], "elements": "Si O O O O Si Si O O O Si O Si O O Si Si O Si Si O O O O O O O Si O O Si O O O O O O O Si O Si Si O O Si O Si O O O O Si O O O O Si O O O Si O O Si O O Si O O Si Si Si O O O O Hf O O Hf Hf O O O O O Hf O O O O O Hf O O O Hf O O O O O O Hf O O Hf Hf Hf O O O O O Hf O O Hf Hf Hf O O Hf O O Hf O O O O Hf Hf O O Hf O Hf O Hf Hf O Hf Hf O O Th O Th O O Th O O O Th O Th Th O O O Th Th O O O O O", "tags": "111110100100100011010101010011010011110010011010100100100001111001011011112111211211121112121122212211112122121221111112222221212122112222122222111111111111111111111111", "positions_angstrom": [[5.148, 3.06, 13.844], [10.27, 9.457, 14.675], [2.331, 8.182, 10.852], [8.449, 0.534, 13.054], [4.678, 4.597, 13.812], [1.683, 9.349, 6.023], [9.119, 6.953, 9.689], [3.358, 4.165, 8.619], [4.925, 0.256, 5.781], [8.266, 8.14, 10.352], [9.61, 0.079, 6.208], [5.833, 0.377, 8.248], [1.078, 3.128, 13.208], [0.012, 7.313, 8.9], [5.95, 8.423, 5.452], [5.747, 9.278, 8.518], [8.878, 2.504, 9.954], [2.292, 0.083, 14.339], [7.364, 8.308, 6.296], [3.399, 1.72, 11.581], [2.105, 6.207, 7.867], [1.967, 3.711, 14.458], [8.967, 1.576, 6.03], [4.456, 2.244, 15.132], [4.511, 8.769, 7.572], [5.664, 8.738, 10.04], [7.072, 8.589, 7.879], [4.584, 9.181, 5.978], [9.577, 1.156, 10.588], [0.86, 9.648, 12.358], [1.116, 0.447, 8.328], [3.243, 0.058, 11.696], [8.209, 4.13, 6.72], [3.106, 8.949, 5.3], [10.037, 5.393, 16.412], [2.443, 5.953, 12.455], [7.763, 2.549, 11.183], [7.212, -0.003, 10.831], [8.014, 2.541, 6.952], [8.266, 6.064, 8.62], [1.186, 9.414, 13.947], [0.682, 6.831, 7.495], [0.907, 7.991, 6.417], [2.022, 2.378, 12.126], [6.986, 8.909, 11.004], [1.533, 2.036, 8.313], [8.242, 0.996, 11.566], [8.243, 2.182, 8.524], [9.848, 3.76, 9.908], [2.145, 10.183, 7.335], [6.48, 2.259, 6.544], [1.91, 9.694, 11.132], [10.131, 0.107, 7.765], [10.202, 5.732, 6.839], [4.64, 2.175, 12.528], [7.892, 6.78, 6.126], [8.597, 5.654, 7.07], [3.987, 2.076, 7.353], [8.492, 9.428, 5.888], [9.597, 6.094, 10.984], [0.073, 4.815, 10.897], [1.447, 5.1, 10.149], [6.739, 3.052, 14.126], [5.31, 1.259, 6.985], [0.48, 10.253, 5.329], [3.571, 2.017, 10.012], [3.064, 2.584, 8.552], [1.354, 10.378, 9.813], [3.756, 6.254, 10.109], [2.675, 5.5, 9.186], [3.227, 6.971, 11.474], [9.407, 6.884, 16.717], [7.579, 7.82, 20.385], [4.069, 5.334, 20.569], [2.306, 9.188, 22.508], [8.23, 1.503, 15.636], [7.537, 9.179, 18.857], [4.256, 4.999, 16.746], [9.304, 9.188, 22.507], [4.093, 9.364, 18.874], [2.29, 6.7, 20.15], [4.056, 8.862, 24.321], [3.966, 2.612, 20.259], [7.47, 2.557, 20.495], [0.57, 0.115, 20.743], [2.301, 1.216, 22.307], [9.47, 0.831, 17.034], [9.479, 10.118, 18.799], [2.368, 5.35, 18.667], [5.805, 3.937, 22.507], [5.736, 2.7, 18.441], [9.306, 3.94, 22.51], [5.794, 6.727, 20.252], [6.062, 10.241, 14.759], [4.054, 1.17, 24.261], [0.554, 6.422, 24.271], [4.056, 10.301, 22.79], [7.468, 5.281, 20.682], [7.555, 6.42, 24.266], [2.306, 3.94, 22.505], [0.597, 5.401, 20.671], [7.6, -0.006, 20.587], [5.922, 0.049, 18.713], [5.739, 1.478, 20.225], [0.558, 3.61, 24.32], [5.792, 7.976, 18.374], [5.804, 7.716, 23.897], [0.554, 10.303, 22.791], [7.468, 3.882, 18.963], [7.554, 3.611, 24.322], [2.618, 2.782, 18.001], [0.554, 8.864, 24.32], [9.302, 1.217, 22.31], [4.135, 0.059, 20.626], [4.058, 4.154, 18.728], [4.109, 7.895, 20.389], [10.644, 7.895, 16.905], [9.327, 1.205, 20.241], [9.26, 6.503, 20.196], [9.304, 7.717, 23.897], [9.306, 6.468, 22.313], [4.056, 6.42, 24.269], [5.804, 2.465, 23.896], [5.802, 1.216, 22.31], [0.554, 1.17, 24.263], [2.253, 1.417, 20.22], [7.553, 8.862, 24.321], [7.82, 9.894, 16.883], [5.802, 6.464, 22.313], [2.373, 0.024, 18.818], [9.305, 2.465, 23.896], [2.304, 7.718, 23.9], [4.765, 7.384, 15.215], [5.892, 5.303, 18.754], [0.555, 5.055, 22.798], [5.806, 9.187, 22.505], [4.056, 5.054, 22.795], [7.556, 1.169, 24.267], [0.875, 9.072, 18.344], [7.555, 5.052, 22.795], [2.304, 6.468, 22.316], [2.305, 2.465, 23.893], [7.556, 10.303, 22.793], [4.055, 3.611, 24.32], [7.444, 4.243, 16.773], [8.815, 3.521, 14.963], [9.199, 4.889, 18.981], [0.566, 4.054, 18.233], [10.411, 2.286, 13.904], [8.234, 7.131, 15.567], [8.102, 9.324, 14.375], [2.592, 8.016, 18.433], [8.522, 7.192, 18.122], [0.221, 4.292, 12.424], [3.033, 5.825, 14.55], [6.827, 8.589, 12.581], [6.022, 1.169, 16.514], [4.328, 9.215, 13.887], [4.074, 0.032, 16.79], [8.763, 2.139, 18.415], [4.345, 7.617, 12.429], [6.109, 6.227, 16.611], [2.329, 1.552, 16.062], [2.138, 8.112, 14.233], [0.788, 0.055, 16.864], [10.588, 2.569, 16.544], [0.537, 2.478, 19.908], [0.398, 7.761, 19.857]]}, "run_times": ["melt and quench of 2 cells with the learned potential PET-MAD, 64 runs (168 atoms): 2,776 to 5,001 s each on 4 vCPUs (AMD EPYC, Intel Xeon).", "r²SCAN relaxation, 127 runs (168 atoms): 162 to 802 s each on 16 vCPUs (AMD EPYC, Intel Xeon).", "HSE06 single point, 4 runs (168 atoms): 509 to 933 s each on 16 vCPUs (AMD EPYC, Intel Xeon)."]}